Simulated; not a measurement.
{"formula": "Zr6RuZn", "space_group": "I4/mmm", "property": "plasma frequency and Fermi velocity", "method": {"name": "r²SCAN", "program": "The DFT code and BoltzTraP2 26.3.1", "known_error": "In our tests on 28 metals, its plasma frequencies missed the measured ones by 13% in the median and were mostly too high, most of all in the magnets Fe and FeSn, at 1.7 and 2.6 times the measured."}, "notes": ["BoltzTraP2 interpolated the bands from 739 irreducible k-points. The sums over the Fermi surface are at 300 K, without spin–orbit coupling. The plasma frequency is Drude's, unscreened. All electrons are taken to have one mean free path λ, which isn't calculated. Correlations that make electrons heavier are left out."], "structure": {"cell": {"a": 4.635, "c": 15.257}, "sites": [["Zr", "4e", 0, 0, 0.2499], ["Zr", "8g", 0, 0.5, 0.1096], ["Ru", "2a", 0, 0, 0], ["Zn", "2b", 0, 0, 0.5]], "relaxed_in": "r²SCAN", "starting_structure": "a calculated one from the Alexandria database"}, "values": {"plasma_frequency_eV": 2.98, "rms_fermi_velocity_1e5_m_per_s": 3.17, "resistivity_times_mean_free_path_1e-16_ohm_m2": 19.1, "lowest_plasma_frequency_eV": 2.45, "highest_plasma_frequency_eV": 3.21, "resistivity_times_mean_free_path_along_best_axis_1e-16_ohm_m2": 16.6, "resistivity_times_mean_free_path_along_worst_axis_1e-16_ohm_m2": 27.3}, "ground_state": {"method": "r²SCAN", "program": "dft", "energy_above_hull_meV_per_atom": 45, "magnetic_order": "none"}, "notes_on_the_results": {"notes": ["The plasma frequency is 3.21 eV in the ab plane and 2.45 along c, with a root mean square of 2.98. On their own k-mesh, these sums have 0.69 states per eV and atom at the Fermi level.", "The resistivity times λ is 16.6 × 10⁻¹⁶ Ω m² in the ab plane and 27.3 along c, with a harmonic mean of 19.1."]}, "run_times": {"this_property": ["r²SCAN single point with band energies, 2 runs (8 atoms, 288 k-points): 15 s (bands at 60 k-points) and 17 s (bands at 117 k-points) on 4 vCPUs (AMD EPYC).", "r²SCAN single point with band energies, 5 runs (8 atoms, 288 k-points): from 7 s (bands at 320 k-points) to 13 s (bands at 739 k-points) on 16 vCPUs (AMD EPYC), summing to 52 s.", "BoltzTraP2, band interpolation and Boltzmann transport, 4 runs (8 atoms, 8 bands): from 2 s (60 irreducible k-points) to 9 s (739 irreducible k-points) on 4 vCPUs (AMD EPYC), summing to 19 s.", "Together these used 17 vCPU-minutes."]}}